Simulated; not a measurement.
{"material": "amorphous Si₂Ta₂O₉ on monolayer MoTe₂", "family": "amorphous insulators on monolayer channels", "design": {"channel": "MoTe2", "host": "Si", "guest": "Ta", "share": 0.5, "nitrogen": 0}, "what": "one periodic stack of amorphous Si₂Ta₂O₉ and monolayer MoTe₂, with two interfaces", "formula": "Mo12Ta22H8O103Si22Te24", "method": "A stack is periodic, with one perfect trigonal prismatic sheet of 12 formula units between the two faces of a film of the insulator. The film was melted and quenched alone by the learned potential PET-MAD, with every mass set to 25 u, and four hydrogens on each face, which extra anions balance (two H₂O in an oxide). Restraints kept it within 21 Å, the anions apart, and each hydrogen on an anion near its face. That potential, with D3's dispersion, laid the sheet on the film and set the stack's height. Then r²SCAN+rVV10 relaxed its atoms for up to about eight steps at Γ, and r²SCAN at one other k-point lined up the sheet and the film's middle by the potentials at their atoms. The insulator's edges are medians over 6 cells of the glass alone, which PET-MAD quenched and r²SCAN relaxed. They are from PBE0 with 1/ε∞ of exact exchange, in one snapshot of PET-MAD's zero-point and 300 K vibrations. The sheet is cut from the 2H crystal, as r²SCAN+rVV10 relaxes that. Its edges are the free sheet's in HSE06, each moved as spin–orbit coupling moves r²SCAN's. The code is our DFT code, but for the crystal, the spin–orbit shifts and the glass's ε∞, which are VASP's.", "check_against_measurements": {"summary": "This method failed its check, against 20 barriers for holes by photoemission on MoS₂ and WS₂ of one or more layers. A change of insulator was 1.31 eV off (root mean square), where 0.5 was allowed and predicting no change gives 1.28. The values were 1.0 eV off, and the worst, one each of TiO₂ and ZnO, 2.5 eV. Three changes of channel on silica were 0.95 eV off, against 0.57. Six conduction edges by internal photoemission were from 0.4 eV too low to 1.4 eV too high. These figures are from before hydrogen was tethered to the anions in the melt. The channel's gap, which the barrier for electrons subtracts, is unchecked, as are the density, the permittivity and the bonds.", "properties": {}}, "caveats": ["The barriers rest on the dipoles of the film's faces, which the potential and the assumed amount of hydrogen set, and the standard errors leave that out. The potential feels no long-range field, and nothing keeps a film unpolarised. So a stack's barriers are for the film's middle, between faces whose own can differ by 2 eV. An insulator that is grown on a sheet may meet it quite differently, and its screening of the sheet's gap isn't included.", "A stack has a gap if r²SCAN gives it over 0.3 eV at its one k-point. The others are averaged in, and the mean is unsound if they are the majority.", "By our own rule, a cell is partly crystallised if its cations' strongest Bragg peak is over half a perfect crystal's. Glassy ones have 0.15 to 0.4 of it, and some lie between.", "The hybrid's gaps of these glasses can miss those of real films by about 2 eV either way. Silica's is 9.9 eV against a measured 8.9 (Afanas'ev and Stesmans, 2000).", "The quick quench leaves defects in some films, such as molecules of water, or silicon with under four anions."], "against_photoemission": "This very pair wasn't compared. In the check's SiO₂ on multilayer MoTe₂, the insulator's conduction edge over the channel's valence edge is 0.28 eV below one group's measured value. This design may miss by another amount.", "this_stack": {"electron_barrier_ev": 0.688, "hole_barrier_ev": 4.698, "r2scan_gap_at_one_k_point_ev": 1.054}, "mean_of_all_stacks": {"electron_barrier_ev": 0.762, "hole_barrier_ev": 4.623, "percent_with_a_gap": 93.75}, "partly_crystallised": false, "strongest_bragg_peak_of_the_cations": 0.196, "closest_pair_across_without_hydrogen": {"atoms": "Te–O", "angstrom": 3.15}, "hydrogens_on_no_anion": 0, "quench_ps": 14.1, "structure_from_learned_potential": {"lattice_angstrom": [[12.271, 0.0, 0.0], [-6.135, 10.627, 0.0], [0.0, 0.0, 27.165]], "sites_fractional": [["Mo", 0.1617, 0.6686, 0.0696], ["Te", 0.8258, 0.335, 0.0036], ["Te", 0.8291, 0.3339, 0.1363], ["Mo", 0.3291, 0.0011, 0.0706], ["Te", 0.9943, 0.6679, 0.0042], ["Te", 0.9967, 0.6681, 0.137], ["Mo", 0.1621, 0.1685, 0.0701], ["Te", 0.8278, 0.8337, 0.005], ["Te", 0.8298, 0.8363, 0.1377], ["Mo", 0.3271, 0.5003, 0.0702], ["Te", 0.9942, 0.1653, 0.0033], ["Te", 0.995, 0.1691, 0.1356], ["Mo", 0.4944, 0.8358, 0.0708], ["Te", 0.1616, 0.5012, 0.0032], ["Te", 0.1558, 0.4972, 0.1338], ["Mo", 0.4944, 0.3346, 0.0715], ["Te", 0.1618, 0.0004, 0.0046], ["Te", 0.1628, 0.0022, 0.1365], ["Mo", 0.6625, 0.67, 0.0723], ["Te", 0.3295, 0.3347, 0.0041], ["Te", 0.3272, 0.3352, 0.137], ["Mo", 0.828, 0.0009, 0.0705], ["Te", 0.4954, 0.6692, 0.0056], ["Te", 0.4928, 0.6677, 0.1368], ["Mo", 0.6612, 0.1682, 0.0706], ["Te", 0.3292, 0.8357, 0.0037], ["Te", 0.3268, 0.8331, 0.137], ["Mo", 0.8296, 0.5018, 0.0713], ["Te", 0.4953, 0.1691, 0.0044], ["Te", 0.4946, 0.1674, 0.1371], ["Mo", 0.9951, 0.8344, 0.071], ["Te", 0.6627, 0.5041, 0.0073], ["Te", 0.6619, 0.5013, 0.1377], ["Mo", 0.9921, 0.3323, 0.0682], ["Te", 0.6614, 0.0016, 0.0043], ["Te", 0.6613, 0.0013, 0.1368], ["Ta", 0.6883, 0.3855, 0.8562], ["O", 0.895, 0.9888, 0.8492], ["Ta", 0.7256, 0.9765, 0.3916], ["Si", 0.3992, 0.1694, 0.3182], ["O", 0.9311, 0.5576, 0.4597], ["Si", 0.014, 0.4383, 0.7326], ["O", 0.629, 0.8998, 0.4479], ["O", 0.802, 0.9498, 0.6678], ["Ta", 0.3984, 0.4875, 0.4289], ["Si", 0.8123, 0.2915, 0.6593], ["O", 0.2899, 0.5993, 0.2217], ["O", 0.8509, 0.3238, 0.5101], ["O", 0.5948, 0.4222, 0.7233], ["O", 0.9382, 0.8845, 0.7643], ["O", 0.4787, 0.4665, 0.4838], ["O", 0.4014, 0.2226, 0.491], ["Si", 0.4224, 0.1103, 0.5093], ["O", 0.2793, 0.7635, 0.7556], ["O", 0.9243, 0.667, 0.762], ["Si", 0.4921, 0.1014, 0.6844], ["O", 0.3176, 0.8074, 0.8557], ["O", 0.5034, 0.5781, 0.7091], ["O", 0.0562, 0.979, 0.5034], ["Si", 0.8915, 0.7585, 0.7304], ["O", 0.3611, 0.3904, 0.3699], ["O", 0.704, 0.3136, 0.4319], ["O", 0.8566, 0.5401, 0.8493], ["O", 0.5892, 0.7856, 0.6316], ["O", 0.6494, 0.8825, 0.3405], ["Si", 0.9182, 0.8866, 0.3751], ["O", 0.8016, 0.7747, 0.5907], ["O", 0.1322, 0.7707, 0.4757], ["O", 0.3064, 0.5611, 0.4461], ["O", 0.3806, 0.9767, 0.7098], ["O", 0.3349, 0.4556, 0.5627], ["Ta", 0.7519, 0.8936, 0.5992], ["Si", 0.2996, 0.3927, 0.6714], ["Si", 0.3524, 0.8987, 0.4089], ["O", 0.2889, 0.9871, 0.5223], ["O", 0.794, 0.0375, 0.7585], ["O", 0.2618, 0.0969, 0.3441], ["Si", 0.0565, 0.7829, 0.6451], ["O", 0.0108, 0.5206, 0.7787], ["O", 0.6895, 0.5383, 0.6325], ["O", 0.701, 0.3184, 0.642], ["O", 0.5132, 0.7936, 0.7369], ["O", 0.1074, 0.6004, 0.403], ["O", 0.7026, 0.5156, 0.4485], ["Ta", 0.1098, 0.87, 0.526], ["O", 0.3128, 0.532, 0.6636], ["O", 0.8442, 0.6155, 0.3578], ["Ta", 0.5094, 0.8416, 0.5034], ["O", 0.4936, 0.9394, 0.5531], ["O", 0.2129, 0.1965, 0.5476], ["O", 0.5489, 0.2927, 0.8099], ["O", 0.5114, 0.1532, 0.5584], ["O", 0.2391, 0.599, 0.3267], ["O", 0.4138, 0.0857, 0.2756], ["O", 0.2481, 0.3236, 0.7246], ["O", 0.9554, 0.641, 0.6245], ["O", 0.058, 0.9163, 0.3905], ["O", 0.9677, 0.1685, 0.4944], ["O", 0.4176, 0.3834, 0.6533], ["Ta", 0.9005, 0.2212, 0.5511], ["Si", 0.4556, 0.4265, 0.3222], ["O", 0.6011, 0.4938, 0.3392], ["Si", 0.1029, 0.2484, 0.7426], ["Ta", 0.3634, 0.6281, 0.2789], ["O", 0.7835, 0.1515, 0.676], ["O", 0.2157, 0.5819, 0.5822], ["Ta", 0.3995, 0.792, 0.806], ["O", 0.7605, 0.4116, 0.7786], ["Si", 0.8965, 0.5435, 0.7922], ["O", 0.0966, 0.5079, 0.6843], ["O", 0.5892, 0.1937, 0.7288], ["O", 0.0584, 0.3473, 0.7578], ["O", 0.5103, 0.212, 0.3602], ["O", 0.0279, 0.8093, 0.2444], ["Si", 0.1667, 0.6657, 0.3515], ["O", 0.4306, 0.5188, 0.2868], ["Ta", 0.5594, 0.3648, 0.6378], ["Si", 0.8425, 0.072, 0.7005], ["O", 0.2377, 0.3476, 0.4789], ["Ta", 0.2467, 0.514, 0.5184], ["O", 0.601, 0.421, 0.9034], ["O", 0.8945, 0.0047, 0.3841], ["O", 0.9661, 0.8131, 0.6798], ["Ta", 0.9348, 0.7005, 0.2985], ["O", 0.9276, 0.3335, 0.6174], ["O", 0.1055, 0.1649, 0.7895], ["Ta", 0.1158, 0.1586, 0.4904], ["O", 0.6684, 0.8006, 0.8318], ["O", 0.7424, 0.6811, 0.7233], ["O", 0.1243, 0.9562, 0.8492], ["O", 0.18, 0.1355, 0.4293], ["O", 0.5113, 0.3592, 0.5728], ["O", 0.7698, 0.0999, 0.8678], ["O", 0.728, 0.1321, 0.3857], ["O", 0.3831, 0.8391, 0.4565], ["O", 0.7543, 0.4822, 0.5445], ["O", 0.3574, 0.7705, 0.6631], ["Ta", 0.789, 0.4256, 0.484], ["O", 0.8788, 0.0672, 0.5807], ["Si", 0.5554, 0.6549, 0.8328], ["O", 0.4845, 0.7969, 0.2752], ["O", 0.7145, 0.2721, 0.8841], ["Si", 0.5724, 0.0744, 0.5818], ["Ta", 0.7047, 0.6014, 0.3944], ["O", 0.5131, 0.0972, 0.4672], ["Si", 0.1992, 0.0352, 0.3968], ["O", 0.064, 0.6626, 0.3132], ["Ta", 0.3796, 0.344, 0.5327], ["O", 0.5604, 0.946, 0.8146], ["O", 0.1175, 0.8723, 0.5976], ["O", 0.4243, 0.6528, 0.8238], ["O", 0.267, 0.8091, 0.3644], ["O", 0.4072, 0.678, 0.5223], ["Si", 0.616, 0.3203, 0.7567], ["O", 0.1594, 0.7876, 0.6815], ["O", 0.1693, 0.3209, 0.6386], ["O", 0.5474, 0.0526, 0.6406], ["O", 0.9423, 0.7257, 0.5339], ["O", 0.4856, 0.9837, 0.381], ["Si", 0.0831, 0.6275, 0.4586], ["O", 0.55, 0.617, 0.4053], ["O", 0.5887, 0.5672, 0.7974], ["Ta", 0.7246, 0.9758, 0.8207], ["Si", 0.6066, 0.5636, 0.7378], ["O", 0.5488, 0.5958, 0.8878], ["Ta", 0.4673, 0.7066, 0.6798], ["O", 0.6599, 0.8696, 0.5406], ["O", 0.8739, 0.3705, 0.7094], ["O", 0.4195, 0.2977, 0.2928], ["O", 0.7202, 0.1402, 0.5697], ["O", 0.1234, 0.5538, 0.4958], ["Ta", 0.1284, 0.4478, 0.6233], ["O", 0.0795, 0.3583, 0.5551], ["Si", 0.2967, 0.8249, 0.7014], ["O", 0.2887, 0.987, 0.4209], ["O", 0.9959, 0.1495, 0.7055], ["Ta", 0.5891, 0.1549, 0.4046], ["O", 0.4492, 0.1936, 0.6608], ["O", 0.8044, 0.5775, 0.259], ["O", 0.8065, 0.778, 0.4085], ["Ta", 0.8236, 0.6285, 0.5845], ["Ta", 0.0224, 0.0003, 0.8134], ["O", 0.9043, 0.8353, 0.3188], ["H", 0.0344, 0.8886, 0.2365], ["H", 0.7297, 0.5179, 0.2769], ["H", 0.4055, 0.0065, 0.2852], ["H", 0.5547, 0.8398, 0.3005], ["H", 0.5737, 0.4844, 0.8996], ["H", 0.1771, 0.9186, 0.8522], ["H", 0.7421, 0.1618, 0.8762], ["H", 0.5153, 0.6244, 0.9138]]}, "structure_after_r2scan": {"lattice_angstrom": [[12.271, 0.0, 0.0], [-6.135, 10.627, 0.0], [0.0, 0.0, 27.165]], "sites_fractional": [["Mo", 0.1308, 0.7388, 0.0661], ["Te", 0.7988, 0.401, 0.0001], ["Te", 0.7978, 0.3992, 0.1343], ["Mo", 0.3035, 0.0656, 0.0668], ["Te", 0.9636, 0.7325, 0.999], ["Te", 0.9651, 0.7337, 0.1338], ["Mo", 0.1302, 0.2382, 0.0666], ["Te", 0.7968, 0.8998, 0.9992], ["Te", 0.798, 0.9006, 0.1343], ["Mo", 0.3028, 0.5661, 0.0667], ["Te", 0.9639, 0.233, 0.9991], ["Te", 0.964, 0.2329, 0.134], ["Mo", 0.4581, 0.8934, 0.0658], ["Te", 0.1308, 0.5659, 0.0023], ["Te", 0.1302, 0.5669, 0.1305], ["Mo", 0.4579, 0.3931, 0.0671], ["Te", 0.1306, 0.0656, 0.0028], ["Te", 0.1304, 0.0652, 0.1305], ["Mo", 0.631, 0.7405, 0.0674], ["Te", 0.2975, 0.399, 0.9996], ["Te", 0.2968, 0.399, 0.1339], ["Mo", 0.8032, 0.0665, 0.0665], ["Te", 0.4645, 0.7315, 0.9991], ["Te", 0.4632, 0.7334, 0.1337], ["Mo", 0.6308, 0.2392, 0.0666], ["Te", 0.2971, 0.8999, 0.9988], ["Te", 0.2976, 0.8983, 0.1337], ["Mo", 0.8048, 0.567, 0.0675], ["Te", 0.4634, 0.2323, 0.9997], ["Te", 0.4643, 0.2326, 0.1343], ["Mo", 0.9573, 0.8929, 0.0665], ["Te", 0.6322, 0.5684, 0.0053], ["Te", 0.6309, 0.5667, 0.1314], ["Mo", 0.9589, 0.394, 0.0667], ["Te", 0.6312, 0.0672, 0.0023], ["Te", 0.6298, 0.0656, 0.1303], ["Ta", 0.7034, 0.3798, 0.8582], ["O", 0.889, 0.9692, 0.8501], ["Ta", 0.7325, 0.9439, 0.3926], ["Si", 0.4141, 0.1547, 0.3189], ["O", 0.9369, 0.5299, 0.4566], ["Si", 0.023, 0.4232, 0.7341], ["O", 0.6283, 0.8691, 0.449], ["O", 0.8075, 0.9351, 0.6684], ["Ta", 0.4085, 0.4742, 0.4289], ["Si", 0.8204, 0.2773, 0.6606], ["O", 0.2798, 0.5602, 0.2238], ["O", 0.8562, 0.3089, 0.512], ["O", 0.6044, 0.4101, 0.7243], ["O", 0.9522, 0.8676, 0.7692], ["O", 0.4844, 0.439, 0.4815], ["O", 0.406, 0.1986, 0.4926], ["Si", 0.4285, 0.0873, 0.511], ["O", 0.2819, 0.7435, 0.7539], ["O", 0.9372, 0.6506, 0.7588], ["Si", 0.5008, 0.0873, 0.6863], ["O", 0.3188, 0.7751, 0.8562], ["O", 0.5139, 0.5648, 0.7093], ["O", 0.0625, 0.9618, 0.5022], ["Si", 0.9025, 0.7469, 0.7324], ["O", 0.3713, 0.3776, 0.3703], ["O", 0.6893, 0.2911, 0.4383], ["O", 0.8708, 0.5342, 0.8489], ["O", 0.5968, 0.7688, 0.6312], ["O", 0.6471, 0.8652, 0.3407], ["Si", 0.9286, 0.8851, 0.3685], ["O", 0.8102, 0.7611, 0.5906], ["O", 0.1333, 0.7478, 0.4754], ["O", 0.3134, 0.5439, 0.4488], ["O", 0.3893, 0.9601, 0.7103], ["O", 0.3446, 0.4379, 0.5625], ["Ta", 0.7594, 0.8798, 0.5996], ["Si", 0.3045, 0.3731, 0.6728], ["Si", 0.3485, 0.8798, 0.4121], ["O", 0.2946, 0.9643, 0.5247], ["O", 0.7955, 0.0201, 0.7591], ["O", 0.2776, 0.0844, 0.3463], ["Si", 0.0614, 0.7715, 0.6455], ["O", 0.0209, 0.5054, 0.7801], ["O", 0.6948, 0.5234, 0.6328], ["O", 0.7095, 0.3044, 0.6433], ["O", 0.5187, 0.7786, 0.7353], ["O", 0.1233, 0.5752, 0.406], ["O", 0.7234, 0.5191, 0.4484], ["Ta", 0.1146, 0.8519, 0.5254], ["O", 0.3188, 0.513, 0.6652], ["O", 0.8617, 0.6259, 0.3586], ["Ta", 0.513, 0.8245, 0.5037], ["O", 0.4995, 0.9211, 0.5552], ["O", 0.2173, 0.1783, 0.5476], ["O", 0.5608, 0.2866, 0.8123], ["O", 0.5179, 0.1346, 0.5601], ["O", 0.257, 0.5918, 0.3288], ["O", 0.4185, 0.0705, 0.2743], ["O", 0.252, 0.303, 0.7256], ["O", 0.9595, 0.6287, 0.6256], ["O", 0.0629, 0.9056, 0.3885], ["O", 0.9715, 0.1521, 0.4951], ["O", 0.4242, 0.3665, 0.6551], ["Ta", 0.908, 0.2071, 0.5523], ["Si", 0.4672, 0.4137, 0.3227], ["O", 0.6119, 0.4831, 0.3423], ["Si", 0.1075, 0.2298, 0.7449], ["Ta", 0.3688, 0.6089, 0.2768], ["O", 0.79, 0.137, 0.677], ["O", 0.2253, 0.5649, 0.584], ["Ta", 0.4005, 0.7694, 0.8051], ["O", 0.7709, 0.4006, 0.7793], ["Si", 0.9081, 0.5314, 0.7923], ["O", 0.1056, 0.4925, 0.6857], ["O", 0.5956, 0.181, 0.731], ["O", 0.0668, 0.3321, 0.7595], ["O", 0.5273, 0.1935, 0.3593], ["O", 0.081, 0.8094, 0.2531], ["Si", 0.1732, 0.6445, 0.354], ["O", 0.4452, 0.5071, 0.2877], ["Ta", 0.5665, 0.3498, 0.639], ["Si", 0.8471, 0.0561, 0.702], ["O", 0.2416, 0.3304, 0.4801], ["Ta", 0.2551, 0.4972, 0.5193], ["O", 0.6271, 0.424, 0.9068], ["O", 0.91, 0.0064, 0.3761], ["O", 0.9753, 0.8047, 0.6813], ["Ta", 0.9581, 0.6986, 0.2976], ["O", 0.9348, 0.3183, 0.6183], ["O", 0.1074, 0.1471, 0.7921], ["Ta", 0.1204, 0.1425, 0.4903], ["O", 0.6653, 0.7821, 0.833], ["O", 0.7528, 0.6697, 0.7257], ["O", 0.123, 0.9505, 0.8607], ["O", 0.1855, 0.1228, 0.4292], ["O", 0.5151, 0.3404, 0.5741], ["O", 0.7631, 0.083, 0.8669], ["O", 0.7301, 0.1007, 0.3936], ["O", 0.3819, 0.8183, 0.4588], ["O", 0.7582, 0.466, 0.545], ["O", 0.3634, 0.7531, 0.6618], ["Ta", 0.7922, 0.4091, 0.4848], ["O", 0.8892, 0.055, 0.5821], ["Si", 0.5551, 0.6356, 0.8335], ["O", 0.4828, 0.781, 0.2678], ["O", 0.7292, 0.2643, 0.8839], ["Si", 0.5793, 0.0563, 0.5835], ["Ta", 0.7173, 0.5985, 0.3935], ["O", 0.5163, 0.0683, 0.4697], ["Si", 0.2053, 0.0218, 0.3971], ["O", 0.0621, 0.6308, 0.3183], ["Ta", 0.3848, 0.3228, 0.5323], ["O", 0.5575, 0.9252, 0.8131], ["O", 0.1172, 0.8585, 0.5969], ["O", 0.424, 0.628, 0.8188], ["O", 0.2583, 0.7907, 0.3686], ["O", 0.4166, 0.661, 0.524], ["Si", 0.6251, 0.3092, 0.7591], ["O", 0.1685, 0.776, 0.6791], ["O", 0.1766, 0.3028, 0.6387], ["O", 0.5568, 0.0387, 0.6426], ["O", 0.9474, 0.7062, 0.5333], ["O", 0.4793, 0.964, 0.3829], ["Si", 0.0888, 0.6041, 0.4596], ["O", 0.5586, 0.6077, 0.4081], ["O", 0.596, 0.5522, 0.7986], ["Ta", 0.7231, 0.9586, 0.8216], ["Si", 0.6163, 0.5512, 0.7392], ["O", 0.5408, 0.574, 0.888], ["Ta", 0.474, 0.6897, 0.6792], ["O", 0.6688, 0.8593, 0.5417], ["O", 0.8828, 0.3553, 0.7107], ["O", 0.4351, 0.2848, 0.2949], ["O", 0.7269, 0.1217, 0.5711], ["O", 0.1282, 0.5353, 0.4998], ["Ta", 0.1367, 0.4312, 0.6248], ["O", 0.0877, 0.3415, 0.5564], ["Si", 0.3037, 0.8085, 0.7003], ["O", 0.2869, 0.9697, 0.4254], ["O", 0.0006, 0.1339, 0.7069], ["Ta", 0.5951, 0.1295, 0.4066], ["O", 0.457, 0.1781, 0.662], ["O", 0.8352, 0.5882, 0.2539], ["O", 0.8022, 0.786, 0.4008], ["Ta", 0.8287, 0.6139, 0.5846], ["Ta", 0.0244, 0.9848, 0.8195], ["O", 0.9196, 0.8319, 0.3134], ["H", 0.1338, 0.8941, 0.2412], ["H", 0.75, 0.5261, 0.2627], ["H", 0.412, 0.9904, 0.2806], ["H", 0.5493, 0.8231, 0.293], ["H", 0.5911, 0.48, 0.9033], ["H", 0.1475, 0.9194, 0.8885], ["H", 0.7446, 0.1519, 0.8768], ["H", 0.5034, 0.5998, 0.9134]]}, "definitions": "The barrier for holes is the channel's valence edge less the insulator's, and that for electrons is the insulator's conduction edge less the channel's. By our own rule, the glass's valence edge passes over one filled level for every 20 anions, which in oxides usually puts it 0.2 to 0.7 eV under the highest, and with nitrogen can put it further. Its conduction edge passes over up to as many empty levels that are spread over fewer than ten atoms.", "run_times": ["r²SCAN and HSE06 on the channel in our DFT code, 2 runs (3 to 12 atoms): 17 to 235 s each on 16 vCPUs (AMD EPYC, Intel Xeon).", "melt, quench and vibrations of the glass with PET-MAD, 6 runs (104 atoms): 1,718 to 2,191 s each on 4 vCPUs (AMD EPYC).", "r²SCAN relaxation of the glass in our DFT code, 6 runs (104 atoms): 182 to 539 s each on 16 vCPUs (AMD EPYC, Intel Xeon).", "levels of the glass in our DFT code, once with HSE06 and twice with dielectric-dependent PBE0, 6 runs (104 atoms): 229 to 577 s each on 16 vCPUs (AMD EPYC, Intel Xeon).", "melt and quench of the film with PET-MAD, 16 runs (155 atoms): 921 to 2,681 s each on 4 vCPUs (AMD EPYC, Intel Xeon).", "relaxation of the sheet on the film with PET-MAD and D3, 16 runs (191 atoms): 321 to 770 s each on 4 vCPUs (AMD EPYC, Intel Xeon).", "r²SCAN+rVV10 relaxation of the stack in our DFT code, 16 runs (191 atoms): 99 to 500 s each on 16 vCPUs (AMD EPYC, Intel Xeon)."]}